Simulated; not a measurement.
{"formula": "CsPaGeO5", "space_group": "C2/c", "property": "effective masses", "method": {"name": "r²SCAN without spin–orbit coupling or phonons, as the bare bands' conductivity masses, averaged over each edge's carriers at 300 K", "program": "The DFT code and BoltzTraP2 26.3.1"}, "notes": ["A carrier's mass is the harmonic mean over directions.", "The distance to the next band is the least at one k-point, among the states within 0.1 eV of the edge.", "A density-of-states mass gives the effective density of states at 300 K, and can lie under the conductivity mass where a band isn't parabolic.", "Values are capped at 50 mₑ. A heavier mass is only rough, and the interpolation's noise can make it far too light.", "In reality an actinide's 5f bands are much changed by spin–orbit coupling and by correlation, which are left out, so the figures for any edge that is made of them are only a rough guide.", "Coordinates of k are in the reciprocal axes of the conventional cell.", "The remaining notes are on the crystal's structure and ground state.", "Few compounds of Pa have been made, so a missing competing phase is likelier than usual.", "Where empty 5f levels set the gap, that in r²SCAN can be far narrower than a hybrid functional's, and we haven't tested it against measurement.", "With spin–orbit coupling a gap in r²SCAN is usually too narrow, so it needn't be nearer the real one than the gap without."], "caution": "Some of these results are doubtful; see the notes after them.", "structure": {"cell": {"a": 7.624, "b": 10.109, "c": 8.166, "beta": 116.22}, "sites": [["Cs", "4e", 0, 0.3353, 0.25], ["Pa", "4a", 0, 0, 0], ["Ge", "4e", 0, 0.693, 0.25], ["O", "4e", 0, 0.0528, 0.25], ["O", "8f", 0.0714, 0.2017, 0.6161], ["O", "8f", 0.1989, 0.4113, 0.883]], "relaxed_in": "r²SCAN", "starting_structure": "a calculated one from the Alexandria database"}, "values": {"electron_mass_mₑ": "over 50", "electron_masses_by_direction_mₑ": {"at 5° from the normal to the bc plane": "over 50", "at 5° from c": "over 50", "along b": "over 50"}, "electron_density_of_states_mass_mₑ": 32, "effective_density_of_conduction_states_at_300_K_per_cm3": 4.5e+21, "conduction_bottom_at": "zone-boundary point k = (0.5, 0.5, 0)", "distance_to_the_next_conduction_band_eV": 0.0, "hole_mass_mₑ": 2.3, "hole_masses_by_direction_mₑ": {"at 3° from c": 0.98, "along b": 5.2, "at 3° from the normal to the bc plane": 11}, "hole_density_of_states_mass_mₑ": 4.3, "effective_density_of_valence_states_at_300_K_per_cm3": 2.2e+20, "valence_top_at": "zone-boundary point k = (0, 1, 0)", "distance_to_the_next_valence_band_eV": 0.17}, "ground_state": {"method": "r²SCAN", "program": "dft", "energy_above_hull_meV_per_atom": 37, "magnetic_order": "none"}, "notes_on_the_results": {"notes": ["Electrons, whose edge lies at the zone-boundary point k = (0.5, 0.5, 0): 51 mₑ at 5° from the normal to the bc plane, 100 at 5° from c and 230 along b, with a harmonic mean of 89. Their density-of-states mass, with all bands and valleys, is 32.0 mₑ. At the edge's own wavevector, the next band lies 0.07 eV higher. Among the states within 0.1 eV of the edge, that vertical distance falls to zero."], "on_the_method": {"known_error": "We have no test on bands as narrow as its electrons', whose masses depend strongly on the functional, and whose real carriers often hop as small polarons."}}, "run_times": {"this_property": ["r²SCAN single point with band energies, 5 runs (16 atoms, 36 k-points): from 11 s (bands at 54 k-points) to 25 s (bands at 320 k-points) on 16 vCPUs, summing to 81 s.", "BoltzTraP2, band interpolation and Boltzmann transport (16 atoms, 10 bands, 568 irreducible k-points): 7 s on 4 vCPUs (AMD EPYC).", "Together these used 22 vCPU-minutes."]}}